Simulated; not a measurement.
{"material": "amorphous SiO₂/largely crystalline HfO₂ with an oxide layer of 50% In and 50% Zr", "family": "dipole layers between amorphous silica and largely crystalline hafnia", "design": {"dopant": "Zr", "codopant": "In", "share": 50}, "added_cations_1e14_per_cm2": {"In": 3.63, "Zr": 3.63}, "method": "Learned potentials made this structure. NEP89 quenched the two films, and PET-MAD relaxed them, and then, with every mass set to 25 u, melted the middle of the stack at 5000 K, held it at 3200 K for 4.5 ps, cooled it to 1400 K in 9 ps and then to 100 K, and relaxed it. r²SCAN at 500 eV (PAW, Γ point, dipole correction) then relaxed it for up to 12 steps, towards 0.12 eV/Å. Atoms tagged 0 stayed where the potentials put them, and those tagged 2 moved as one body. The undoped stacks' and crystalline oxides' values were calculated beforehand in the DFT code, with the same PAW files. A threshold shift is the vacuum step of a blank, which is the same stack with a layer of HfO₂, less this stack's.", "check_against_measurements": "This method missed its check: for six elements, differences between mean shifts were 0.32 V off, where 0.25 was allowed and predicting no change gives 0.44. That supports a large change's direction, and not its size. The other quantities are unchecked. No measured shift was compared for In. No measured shift was compared for Zr.", "limits": "There is no silicon channel, gate metal or fixed charge, and the layer was put at the interface by hand. The potentials have no explicit long-range electrostatics. PET-MAD's energies favour large dipoles more than r²SCAN's do, so it probably exaggerates differences between layers. The slab's free faces can set its gap. The melt's height is fixed by an assumed volume for each oxide, which the added thickness mostly repeats.", "note": "This is one small glass. Its step scatters from glass to glass by 0.6 to 1.2 V, depending on the layer, so only the mean of many is a prediction. A state's shares are as the DFT code divides it among the atoms, and another division would give other shares.", "zero_of_the_shifts": "The blank only adds HfO₂ to HfO₂, which should shift nothing, yet its vacuum step lies 0.26 ± 0.05 V from that of the stack with no layer, for an unknown cause. So the zero of these shifts is unsure by about that much, and those from the blank were mostly more negative than the measured ones. This layer's mean shift is negative from the blank and positive from the stack with no layer, so the calculation doesn't show which way it moves a threshold.", "threshold_shift_of_all_cells_V": {"mean": -0.121, "standard_error": 0.066, "cells": 128, "mean_from_the_stack_with_no_layer": 0.144}, "r2SCAN": {"vacuum_step_hafnia_less_silica_eV": -1.418, "slab_gap_eV": 3.358, "highest_filled_state_shares": {"O": 0.94, "Si": 0.0, "Hf": 0.03, "In": 0.03, "Zr": 0.0}, "lowest_empty_state_shares": {"O": 0.57, "Si": 0.01, "Hf": 0.07, "In": 0.3, "Zr": 0.04}, "threshold_shift_V": 0.442, "largest_force_left_eV_per_angstrom": 0.11, "dopants": {"In": {"effective_coordination_number": 4.72, "oxygen_bond_angstrom": 2.119, "share_of_its_oxygens_on_Si": 0.25, "share_of_its_oxygens_on_Hf": 0.56}, "Zr": {"effective_coordination_number": 4.95, "oxygen_bond_angstrom": 2.064, "share_of_its_oxygens_on_Si": 0.24, "share_of_its_oxygens_on_Hf": 0.65}}, "Si_O_Si_bridges": 44, "oxygens_on_one_Si": 8, "O_O_bonds": 0}, "structure_from_the_learned_potentials": {"cell_angstrom": [10.5, 10.5, 29.0], "elements": "O O O O O O Si O Si Si Si O O O O O Si Si Si O O O O O O Si Si Si O O O Si O O O O Si O O O O Si O O O O Si Si O O Si Si O O Si O O O O O Si Si Si Si O O O Si O O O Si O O Hf O O Hf O Hf O O O Hf O Hf O O O O Hf O Hf Hf Hf Hf O O O O O O Hf O O O Hf O Hf O O O O Hf O O Hf Hf O O O Hf O O Hf O Hf O O O Hf Hf O O O Hf Hf O O O O Hf O O O In In O O Zr Zr O O In Zr O O O O Zr O O O O O In", "tags": "1011100110110100010100100110001000010111100100001000111100111110010101012111221222212211122121112112112221111211222212122112211221112212211122211111111111111111111111", "positions_angstrom": [[7.74, 2.638, 9.629], [5.072, 6.774, 6.367], [5.924, 5.643, 9.476], [7.843, 4.422, 11.493], [0.85, 7.95, 11.826], [7.881, 7.636, 6.03], [1.552, 8.604, 6.372], [2.915, 8.627, 10.416], [4.36, 5.242, 9.57], [4.148, 9.952, 6.205], [8.323, 0.17, 11.692], [3.629, 6.215, 10.601], [2.979, 3.093, 6.274], [3.437, 2.275, 12.204], [3.766, 5.393, 8.097], [9.77, 1.144, 8.462], [4.413, 2.364, 6.506], [3.407, 0.659, 11.756], [8.202, 1.289, 8.865], [4.155, 3.822, 10.283], [1.189, 4.68, 7.856], [5.832, 3.13, 6.198], [9.819, 10.355, 12.357], [2.469, 7.542, 7.237], [9.342, 5.638, 5.309], [1.317, 8.286, 10.304], [0.631, 0.726, 12.95], [9.357, 4.074, 5.755], [6.7, 7.83, 8.221], [0.802, 9.751, 7.236], [1.07, 6.872, 9.526], [0.252, 5.694, 8.717], [4.373, 0.968, 5.657], [9.897, 6.681, 7.716], [2.63, 5.498, 5.774], [7.991, 6.872, 10.349], [3.447, 0.871, 8.659], [8.278, 1.76, 12.023], [0.629, 9.641, 9.704], [5.964, 2.66, 11.674], [9.566, 6.114, 12.238], [7.42, 2.819, 6.478], [1.883, 1.278, 8.476], [0.532, 2.31, 13.083], [0.444, 3.66, 5.667], [4.423, 2.023, 8.094], [1.805, 4.212, 6.399], [0.62, 0.262, 8.475], [7.361, 9.636, 12.456], [3.784, 10.035, 7.797], [9.432, 7.019, 6.176], [6.34, 7.835, 6.644], [1.868, 0.277, 12.003], [9.796, 4.976, 9.797], [6.558, 7.129, 9.667], [4.048, 7.661, 12.739], [8.34, 2.939, 5.069], [7.462, 1.465, 7.411], [4.468, 10.31, 12.547], [3.802, 0.697, 10.197], [4.564, 3.394, 11.792], [8.801, 5.587, 10.941], [4.009, 7.674, 11.128], [3.541, 6.37, 6.822], [8.438, 3.956, 7.153], [8.042, 0.107, 10.032], [2.795, 9.296, 5.5], [7.484, 2.889, 11.211], [5.598, 9.187, 6.08], [8.981, 10.192, 18.281], [0.24, 7.899, 5.633], [0.568, 6.552, 12.633], [7.8, 3.115, 21.912], [3.642, 3.344, 18.11], [2.359, 6.604, 19.8], [6.234, 6.775, 18.163], [7.799, 10.116, 21.913], [3.961, 1.361, 22.41], [5.471, 9.694, 15.172], [1.296, 6.61, 23.505], [7.843, 1.363, 23.87], [10.328, 6.612, 22.111], [10.327, 3.112, 22.113], [7.698, 3.085, 19.843], [2.59, 4.861, 23.881], [1.296, 3.11, 23.505], [0.956, 10.185, 18.289], [3.668, 1.433, 20.238], [1.154, 4.828, 19.841], [7.843, 4.863, 23.868], [6.55, 3.11, 23.499], [3.708, 8.325, 20.274], [9.213, 4.862, 22.397], [2.404, 3.128, 19.813], [5.014, 8.397, 18.63], [7.569, 10.104, 19.725], [0.15, 1.361, 23.926], [0.38, 7.116, 14.178], [1.177, 8.347, 20.014], [5.403, 1.36, 23.931], [6.528, 1.429, 19.797], [6.627, 1.709, 14.544], [1.296, 10.11, 23.506], [0.149, 4.862, 23.927], [2.549, 6.614, 21.924], [1.102, 2.787, 18.135], [10.204, 4.875, 18.433], [8.872, 4.89, 20.265], [6.782, 0.348, 15.948], [10.326, 10.11, 22.114], [0.413, 4.81, 16.557], [8.977, 1.32, 20.307], [5.074, 10.111, 22.118], [6.55, 6.61, 23.499], [2.59, 1.364, 23.882], [5.403, 8.36, 23.93], [5.699, 8.965, 13.382], [9.213, 1.361, 22.398], [8.927, 8.35, 20.158], [2.548, 3.115, 21.922], [7.8, 6.615, 21.912], [7.612, 6.624, 19.71], [3.692, 4.886, 20.228], [2.591, 8.363, 23.879], [3.962, 8.36, 22.408], [6.409, 8.399, 20.086], [10.289, 8.431, 18.486], [5.403, 4.861, 23.93], [7.842, 8.362, 23.867], [1.173, 1.378, 20.199], [2.318, 10.102, 19.819], [10.293, 1.304, 18.75], [0.149, 8.36, 23.927], [5.074, 3.111, 22.118], [8.402, 9.872, 15.335], [6.55, 10.11, 23.5], [9.214, 8.361, 22.397], [1.1, 6.727, 18.112], [5.89, 2.005, 16.97], [6.311, 9.927, 18.004], [5.074, 6.61, 22.116], [3.961, 4.86, 22.409], [2.548, 10.117, 21.923], [9.052, 6.579, 18.294], [4.451, 4.406, 13.065], [5.139, 2.903, 15.152], [4.863, 1.272, 18.514], [3.183, 7.362, 15.564], [1.613, 5.378, 12.447], [9.988, 9.062, 14.651], [4.337, 6.195, 14.432], [3.098, 2.431, 15.006], [0.778, 10.486, 14.404], [2.07, 3.614, 13.416], [4.939, 5.086, 18.106], [3.715, 6.695, 18.267], [3.704, 10.023, 18.341], [5.552, 8.001, 10.632], [2.418, 5.027, 15.022], [1.398, 6.634, 15.984], [9.056, 3.076, 18.344], [6.017, 7.141, 14.233], [5.029, 4.859, 16.06], [6.447, 4.571, 19.372], [0.077, 8.319, 16.397], [2.131, 3.45, 16.47]]}, "structure_after_r2SCAN": {"cell_angstrom": [10.5, 10.5, 29.0], "elements": "O O O O O O Si O Si Si Si O O O O O Si Si Si O O O O O O Si Si Si O O O Si O O O O Si O O O O Si O O O O Si Si O O Si Si O O Si O O O O O Si Si Si Si O O O Si O O O Si O O Hf O O Hf O Hf O O O Hf O Hf O O O O Hf O Hf Hf Hf Hf O O O O O O Hf O O O Hf O Hf O O O O Hf O O Hf Hf O O O Hf O O Hf O Hf O O O Hf Hf O O O Hf Hf O O O O Hf O O O In In O O Zr Zr O O In Zr O O O O Zr O O O O O In", "tags": "1011100110110100010100100110001000010111100100001000111100111110010101012111221222212211122121112112112221111211222212122112211221112212211122211111111111111111111111", "positions_angstrom": [[7.737, 2.643, 9.623], [5.072, 6.774, 6.367], [5.928, 5.661, 9.49], [7.848, 4.448, 11.492], [0.825, 8.012, 11.801], [7.881, 7.636, 6.03], [1.552, 8.604, 6.372], [2.911, 8.651, 10.39], [4.36, 5.272, 9.571], [4.148, 9.952, 6.205], [8.33, 0.203, 11.692], [3.649, 6.26, 10.599], [2.979, 3.093, 6.274], [3.435, 2.34, 12.202], [3.766, 5.393, 8.097], [9.77, 1.144, 8.462], [4.413, 2.364, 6.506], [3.394, 0.732, 11.746], [8.202, 1.289, 8.865], [4.14, 3.853, 10.271], [1.189, 4.68, 7.856], [5.832, 3.13, 6.198], [9.826, 10.422, 12.366], [2.469, 7.542, 7.237], [9.342, 5.638, 5.309], [1.316, 8.3, 10.282], [0.637, 0.825, 12.922], [9.357, 4.074, 5.755], [6.7, 7.83, 8.221], [0.802, 9.751, 7.236], [1.073, 6.879, 9.515], [0.252, 5.694, 8.717], [4.373, 0.968, 5.657], [9.897, 6.681, 7.716], [2.63, 5.498, 5.774], [8.002, 6.894, 10.342], [3.447, 0.871, 8.659], [8.266, 1.792, 12.017], [0.617, 9.651, 9.696], [5.956, 2.714, 11.658], [9.554, 6.16, 12.241], [7.42, 2.819, 6.478], [1.883, 1.278, 8.476], [0.534, 2.41, 13.033], [0.444, 3.66, 5.667], [4.423, 2.023, 8.094], [1.805, 4.212, 6.399], [0.62, 0.262, 8.475], [7.374, 9.674, 12.466], [3.784, 10.035, 7.797], [9.432, 7.019, 6.176], [6.34, 7.835, 6.644], [1.849, 0.355, 11.954], [9.806, 4.982, 9.81], [6.566, 7.145, 9.671], [4.056, 7.745, 12.719], [8.34, 2.939, 5.069], [7.462, 1.465, 7.411], [4.443, 10.382, 12.552], [3.816, 0.72, 10.195], [4.561, 3.452, 11.783], [8.809, 5.612, 10.942], [4.02, 7.726, 11.112], [3.541, 6.37, 6.822], [8.438, 3.956, 7.153], [8.044, 0.116, 10.037], [2.795, 9.296, 5.5], [7.478, 2.919, 11.2], [5.598, 9.187, 6.08], [8.982, 10.392, 18.24], [0.24, 7.899, 5.633], [0.546, 6.634, 12.632], [7.803, 3.318, 21.873], [3.648, 3.543, 18.074], [2.369, 6.802, 19.76], [6.239, 6.966, 18.146], [7.802, 10.319, 21.874], [3.964, 1.565, 22.37], [5.511, 9.842, 15.173], [1.299, 6.814, 23.465], [7.846, 1.567, 23.83], [10.331, 6.816, 22.071], [10.33, 3.315, 22.073], [7.708, 3.278, 19.805], [2.593, 5.064, 23.841], [1.299, 3.314, 23.466], [0.965, 10.373, 18.255], [3.68, 1.641, 20.202], [1.163, 5.021, 19.806], [7.846, 5.066, 23.828], [6.553, 3.313, 23.46], [3.718, 8.515, 20.232], [9.216, 5.065, 22.358], [2.407, 3.326, 19.783], [5.024, 8.589, 18.598], [7.58, 10.309, 19.691], [0.153, 1.564, 23.886], [0.36, 7.234, 14.16], [1.183, 8.543, 19.98], [5.407, 1.563, 23.891], [6.536, 1.627, 19.765], [6.632, 1.862, 14.512], [1.299, 10.313, 23.466], [0.152, 5.065, 23.887], [2.553, 6.818, 21.884], [1.117, 2.98, 18.107], [10.208, 5.075, 18.402], [8.883, 5.092, 20.222], [6.805, 0.523, 15.938], [10.329, 10.314, 22.075], [0.427, 4.995, 16.533], [8.991, 1.522, 20.264], [5.077, 10.314, 22.078], [6.553, 6.813, 23.459], [2.594, 1.567, 23.842], [5.406, 8.563, 23.891], [5.688, 9.069, 13.401], [9.216, 1.564, 22.358], [8.936, 8.55, 20.113], [2.551, 3.319, 21.883], [7.804, 6.818, 21.873], [7.623, 6.823, 19.673], [3.706, 5.089, 20.182], [2.594, 8.566, 23.84], [3.966, 8.564, 22.368], [6.417, 8.607, 20.055], [10.299, 8.626, 18.45], [5.406, 5.064, 23.891], [7.845, 8.566, 23.828], [1.177, 1.574, 20.164], [2.319, 10.294, 19.778], [10.306, 1.502, 18.709], [0.152, 8.563, 23.888], [5.077, 3.314, 22.078], [8.434, 10.083, 15.291], [6.553, 10.313, 23.46], [9.217, 8.564, 22.358], [1.098, 6.918, 18.089], [5.914, 2.194, 16.949], [6.318, 10.125, 17.972], [5.078, 6.813, 22.076], [3.964, 5.064, 22.37], [2.551, 10.32, 21.884], [9.046, 6.774, 18.253], [4.447, 4.5, 13.026], [5.16, 3.075, 15.142], [4.868, 1.466, 18.483], [3.182, 7.514, 15.504], [1.602, 5.472, 12.433], [9.98, 9.21, 14.608], [4.332, 6.31, 14.413], [3.117, 2.583, 14.995], [0.812, 10.599, 14.376], [2.069, 3.716, 13.4], [4.948, 5.28, 18.095], [3.713, 6.886, 18.214], [3.709, 10.209, 18.315], [5.564, 8.043, 10.612], [2.411, 5.175, 14.988], [1.393, 6.804, 15.956], [9.068, 3.275, 18.309], [6.01, 7.259, 14.256], [5.027, 5.024, 16.04], [6.459, 4.76, 19.34], [0.074, 8.486, 16.357], [2.157, 3.636, 16.453]]}, "run_times": ["melt and quench of 2 cells with the learned potential PET-MAD, 64 runs (166 atoms): 2,356 to 4,833 s each on 4 vCPUs (AMD EPYC, Intel Xeon).", "r²SCAN relaxation, 128 runs (166 atoms): 92 to 1,070 s each on 16 vCPUs (AMD EPYC, Intel Xeon).", "HSE06 single point, 4 runs (166 atoms): 469 to 972 s each on 16 vCPUs (AMD EPYC, Intel Xeon)."]}